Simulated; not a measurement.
{"film": "amorphous In–Ga–Zn oxide (In:Ga:Zn = 1:2:1)", "defect": "an oxygen vacancy", "method": "Plane-wave PAW DFT in VASP 6.6.1, with the potentials In_d, Ga_d_GW, Zn, O and H, at 450 eV, in a periodic amorphous cell of about 72 metal atoms, made self-consistent at the one k-point (¼, ¼, ¼). Each run begins with a rough one in PBEsol, which in a charged cell gives a BRMIX warning, as it starts from neutral atoms. Every run is a single point at a structure that r²SCAN relaxed in our DFT code, in a cell that a learned potential had quenched. A defect's structure is a minimum from a search about one site. It needn't be the lowest there, nor its charge the stable one. The cell has one defect for about 100 O, and a uniform background cancels any charge. Its O are matched to the perfect film's by the least movement, which also names any vacant site, and a distance from the defect is from the nearest of that site and its H. The O K edge is the absorption of X-rays by one O's 1s electron, in the dipole approximation, as the mean of three polarisations. The cell is made self-consistent, without spin, with a whole 1s electron or half of one taken from that O and from the cell, in the meta-GGA r²SCAN or LAK. With that density held, the empty levels are found at four special k-points. A line's energy is its level, plus the cost in total energy of the whole hole in the same functional, plus one constant for each method, which puts crystalline ZnO's highest peak at 537.6 eV, the median of seven published spectra, which span 1.1 eV. Lines are Gaussians, 1 eV wide at half height, and there are no vibrations or excitations of a second electron. Everything is for 528 to 548 eV. The edge is where the cross-section first reaches 0.25 Mb, the mean energy is weighted by it, and a peak is a maximum that stands out by 3% of the highest. An initial-state shift is the depth of r²SCAN's 1s level with no hole, less the mean in the perfect cell. For that, the levels of the half of the atoms that lie furthest from the defect are aligned with the perfect cell's. The O is the hydroxyl's, or at a vacancy the one within 4 Å whose level the vacancy changes most, up or down. It's compared with the O at the same site of the perfect film. A film's spectrum would be the mean over all its O. In, Ga and Zn count as bonded to O within 2.65, 2.35 and 2.5 Å, and to H within 2.45, 2.2 and 2.25, and H to O within 1.3.", "film's_making": "The film is modelled by 8 cubic, periodic and stoichiometric cells of 171 atoms, with no surface and no hydrogen of their own. A learned potential cooled each from a melt, at 10 K/ps from 1,900 to 700 K, at no pressure. r²SCAN relaxed the cells to zero pressure, though a cube keeps a shear stress of about 1 GPa, and aged them: it put a vacancy (neutral, and +2) or a proton at each O, or a hydride beside each metal atom, relaxed, undid that and relaxed again, and kept any form that was over 0.04 eV lower with no O–O or metal–metal bond. A wider search can still find lower ones. A sputtered or ALD film isn't made so, and its structure may differ.", "known_errors": "At three sites in r²SCAN with a whole hole, a 3×3×3 mesh in place of the four k-points changed the cross-section by 1% on average, and moved the edge and peaks by at most 0.1 eV, though a faint peak can come or go. No larger cell was tried, and no second code has repeated a spectrum.", "lab_check": "Six measured peaks of crystalline β-Ga₂O₃, In₂O₃ and Mg(OH)₂ were compared with our nearest ones. On the scale that we had fixed beforehand, from the highest peaks of ZnO and MgO, r²SCAN's with a whole hole were 1.0 eV off on average, or 30% of the peaks' spacing, which misses our bar of 15%. That matched different peaks of MgO, so after seeing the spectra we set the scale here on ZnO alone. On it the miss is 0.5 eV (15%) with a whole hole in either functional, which is no fresh test. Half a hole does as well on the oxides, but gives no separate first peak in the hydroxide. The heights weren't checked, and we found no measured spectrum of a film like these or of a defect.", "series": "O K edges: oxygen vacancies in amorphous In–Ga–Zn oxide (In:Ga:Zn = 1:2:1)", "cell": {"name": "cell 7, site 73", "atoms_with_no_defect": "In18 Ga36 Zn18 O99", "side_Å": 12.81, "film's_density_g/cm³": 5.66}, "charge": "0", "metals_about_the_vacant_site_in_the_perfect_film": "InGa3", "atoms_within_4_Å_of_the_defect_or_described_below,_by_their_numbers_in_this_cell,_xyz_in_Å": "the vacant site: 0.00 0.00 0.00; Ga 52: -1.08 -0.65 0.65; In 8: 1.41 -1.39 -0.07; O 154: -1.88 0.73 -0.38; Ga 23: 1.48 1.76 0.38; Ga 32: -0.92 1.52 -1.85; O 153: 2.56 0.44 -0.40; O 106: 0.17 2.57 -0.70; O 141: 1.20 1.27 2.21; O 81: -1.32 -0.27 2.47; O 113: 0.06 0.38 -2.89; O 122: -1.99 -2.13 -0.20; O 137: -0.10 -2.50 -2.35; Ga 22: -0.75 -3.34 -0.82; O 127: 2.83 -1.35 1.62; Ga 34: -0.17 0.90 3.50; O 136: 0.68 -3.54 0.28; Ga 50: -0.75 -1.16 -3.43; Ga 51: -3.59 1.19 -0.94; O 152: 2.72 -2.14 -1.91", "O": "atom 136", "is": "the most changed O within 4 Å", "neighbours_(and_how_many_O_each_metal_has)": "Ga at 1.82 Å (4 O), Ga at 1.85 Å (4 O), In at 2.30 Å (4 O)", "from_the_defect_Å": 3.62, "in_the_perfect_film": "Ga at 1.82 Å (4 O), Ga at 1.88 Å (4 O), In at 2.15 Å (5 O)", "moved_from_there_Å": 0.29, "initial-state_shift_in_r²SCAN_eV": -0.04, "of_which_the_change_from_the_perfect_film_eV": -0.45, "absorption_in_the_perfect_film": {"cross-section_in_Mb_at_every_0.5_eV_from_528_eV": {"r²SCAN, whole hole": "0.00 0.00 0.00 0.00 0.00 0.00 0.00 0.03 0.12 0.39 0.80 1.08 0.92 0.72 0.70 0.69 0.69 0.78 0.90 0.89 0.82 0.71 0.62 0.68 0.75 0.72 0.60 0.52 0.45 0.36 0.29 0.27 0.29 0.35 0.39 0.38 0.35 0.34 0.36 0.36 0.35", "r²SCAN, half a hole": "0.00 0.00 0.00 0.00 0.00 0.00 0.02 0.06 0.15 0.31 0.62 0.93 0.94 0.79 0.73 0.72 0.78 0.87 0.92 0.96 0.94 0.81 0.82 0.90 0.96 0.95 0.88 0.73 0.58 0.45 0.36 0.35 0.40 0.46 0.46 0.42 0.40 0.41 0.42 0.42 0.43", "LAK, whole hole": "0.00 0.00 0.00 0.00 0.00 0.00 0.00 0.03 0.14 0.46 0.86 1.05 0.86 0.68 0.67 0.68 0.70 0.79 0.90 0.86 0.76 0.66 0.59 0.67 0.74 0.70 0.57 0.49 0.42 0.34 0.29 0.27 0.29 0.34 0.38 0.36 0.34 0.34 0.35 0.34 0.34"}, "peaks_in_eV_(and_Mb)": {"r²SCAN, whole hole": "533.5 (1.08), 537.2 (0.91), 540.1 (0.76), 545.1 (0.40)", "r²SCAN, half a hole": "533.7 (0.98), 537.7 (0.97), 540.1 (0.96), 544.7 (0.46)", "LAK, whole hole": "533.4 (1.05), 537.1 (0.90), 540.1 (0.74), 545.0 (0.38)"}, "edge_eV": {"r²SCAN, whole hole": 532.29, "r²SCAN, half a hole": 532.35, "LAK, whole hole": 532.2}, "mean_energy_eV": {"r²SCAN, whole hole": 538.72, "r²SCAN, half a hole": 539.1, "LAK, whole hole": 538.65}}, "absorption_with_the_defect": {"cross-section_in_Mb_at_every_0.5_eV_from_528_eV": {"r²SCAN, whole hole": "0.00 0.00 0.00 0.00 0.00 0.00 0.03 0.11 0.31 0.60 0.81 0.82 0.78 0.77 0.68 0.69 0.85 0.93 0.85 0.77 0.66 0.62 0.68 0.71 0.62 0.52 0.49 0.47 0.41 0.35 0.31 0.31 0.34 0.37 0.37 0.37 0.38 0.39 0.38 0.38 0.39", "r²SCAN, half a hole": "0.00 0.00 0.00 0.00 0.00 0.02 0.07 0.16 0.33 0.54 0.73 0.79 0.77 0.70 0.68 0.82 0.98 0.98 0.98 0.89 0.79 0.82 0.90 0.90 0.81 0.71 0.65 0.58 0.50 0.43 0.39 0.41 0.43 0.44 0.42 0.42 0.44 0.45 0.45 0.46 0.43", "LAK, whole hole": "0.00 0.00 0.00 0.00 0.00 0.01 0.04 0.14 0.35 0.63 0.81 0.80 0.74 0.73 0.66 0.69 0.87 0.92 0.80 0.72 0.62 0.60 0.67 0.69 0.60 0.49 0.46 0.44 0.39 0.35 0.31 0.30 0.33 0.36 0.36 0.36 0.38 0.38 0.37 0.37 0.37"}, "peaks_in_eV_(and_Mb)": {"r²SCAN, whole hole": "533.2 (0.84), 536.4 (0.93), 539.4 (0.71)", "r²SCAN, half a hole": "533.5 (0.79), 536.2 (0.99), 539.3 (0.92), 547.4 (0.46)", "LAK, whole hole": "533.2 (0.83), 536.3 (0.93), 539.3 (0.70)"}, "edge_eV": {"r²SCAN, whole hole": 531.88, "r²SCAN, half a hole": 531.8, "LAK, whole hole": 531.79}, "mean_energy_eV": {"r²SCAN, whole hole": 538.64, "r²SCAN, half a hole": 538.92, "LAK, whole hole": 538.58}}, "change_from_the_perfect_film_eV": {"edge": {"r²SCAN, whole hole": -0.41, "r²SCAN, half a hole": -0.55, "LAK, whole hole": -0.41}, "mean energy": {"r²SCAN, whole hole": -0.08, "r²SCAN, half a hole": -0.18, "LAK, whole hole": -0.07}}, "run_times": ["r²SCAN ground state, with core levels and field gradients, in VASP, 2 runs (170 to 171 atoms): 662 to 1,045 s each on 16 vCPUs (AMD EPYC).", "r²SCAN single point with a core hole, and its absorption at that density, in VASP, 2 runs (170 to 171 atoms): 2,462 to 4,275 s each on 16 vCPUs (AMD EPYC).", "r²SCAN single point with half a core hole, and its absorption at that density, in VASP, 2 runs (170 to 171 atoms): 1,897 to 2,211 s each on 16 vCPUs (AMD EPYC).", "LAK single point with a core hole, and its absorption at that density, in VASP, 2 runs (170 to 171 atoms): 1,706 to 2,005 s each on 16 vCPUs (Intel Xeon).", "LAK ground state, with core levels and field gradients, in VASP, 2 runs (170 to 171 atoms): 570 to 731 s each on 16 vCPUs (AMD EPYC, Intel Xeon)."]}